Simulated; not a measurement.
{"material": "monolayer HfS₂ on Cu(100)", "family": "contacts to monolayer semiconductors", "design": {"channel": "HfS2", "contact": "Cu", "face": "(100)"}, "system": "monolayer HfS₂ on Cu(100)", "channel": "HfS₂", "contact": "Cu", "contact_structure": "fcc", "contact_face": "(100)", "method": "One unstrained sheet on a slab of the contact, relaxed in r²SCAN+rVV10 by our DFT code, with 0.1 eV of Gaussian smearing, from a structure that the learned potential PET-MAD had chosen and relaxed. The free sheet's HSE06 band edges, with spin–orbit shifts from r²SCAN in VASP, are placed by the electrostatic potential at the sheet's innermost atoms. The values are the cells' weighted mean.", "check_against_measurements": {"summary": "Against published spectra of 18 monolayers on clean conductors (such as those of Bruix et al.), hole barriers were 0.20 eV off (root mean square, and 0.64 at worst), and the change from one channel to another 0.13 eV off, while three monolayer transistors' electron barriers (Xing et al. and Liu et al.) were 0.16 to 0.63 eV under the calculated ones. The change from one contact to another is much less sure: in those spectra it was 0.23 eV off, no better than predicting no change (0.20), and in devices, mostly of thicker flakes that were calculated as one sheet, it was 0.34 eV off against 0.42, a gain that rests on one laboratory's series, with only 5 of 14 large calculated changes measured at half their size or more. One more measured contact gave no result, as its relaxation didn't settle. A later comparison, with one spectrum each of MoSSe, WSSe, PtTe₂, phosphorene, arsenene and PbI₂ (such as that of Sakano et al.), was worse: their hole barriers were 0.38 eV off (0.73 for phosphorene), and a change of channel 0.41 eV, against 0.73 for predicting none. Beyond those, only the dichalcogenides of Mo and W, PtSe₂, InSe and GaSe were compared. The other properties, the metallic compounds and most of the other contacts weren't.", "properties": {"electron barrier": {"bar": "missed, with an error of 0.23 eV in a change of contact in spectra, against 0.20 for predicting no change, though it met the bar in devices and, over all the spectra, for a change of channel", "least_change_taken_as_resolved": "0.45 eV"}, "hole barrier": {"bar": "missed, with an error of 0.23 eV in a change of contact in spectra, against 0.20 for predicting no change, though it met the bar in devices and, over all the spectra, for a change of channel", "least_change_taken_as_resolved": "0.45 eV"}}, "failed": {"a barrier's change between two contacts, against spectra": "an error in a change of 0.23 eV, against a bar of 0.40 and 0.20 for predicting no change, though it beat that against devices"}}, "limits": "This is an ideal, clean and static contact to an undoped sheet, unlike a metal that is evaporated straight onto one. The free sheet's edges are moved rigidly, which leaves out the contact's screening of the gap and the mixing of their states. Barriers read from transistors can be far lower. Only pure Fe, Co and Ni have spin, and no charge density wave is looked for, though a contact's free top layer can relax into one. The sheet can shift one thin slab's work function by up to about 0.3 eV.", "caution": "Some of these results are doubtful; see the notes after them.", "definitions": "The electron barrier is the sheet's conduction edge less the Fermi level, and the hole barrier the Fermi level less its valence edge. The spacing is between the two facing planes of atoms. The work of separation parts the two without letting either relax.", "free_sheet": {"structure": "1T", "lattice_A": [3.633, 3.633], "ionisation_energy_eV": 6.946, "electron_affinity_eV": 4.893}, "values": {"electron_barrier_eV": 0.278, "hole_barrier_eV": 1.775, "work_function_of_slab_underside_eV": 4.663, "vacuum_level_change_on_adding_sheet_eV": 0.399, "rigid_work_of_separation_J_per_m2": 1.06, "spacing_between_outer_planes_A": 2.15}, "cells": [{"contact_thickness": "5 planes", "contact_strains": [0.0203, -0.0182], "area_A2": 57.16, "weight": 0.5, "values": {"electron_barrier_eV": 0.296, "hole_barrier_eV": 1.758, "work_function_of_slab_underside_eV": 4.663, "vacuum_level_change_on_adding_sheet_eV": 0.414, "rigid_work_of_separation_J_per_m2": 1.088, "spacing_between_outer_planes_A": 2.145}, "largest_force_eV_per_A": 0.007, "structure_from_learned_potential": {"cell_A": [[3.633, 0.0, 0.0], [-1.817, 15.732, 0.0], [0.0, 0.0, 26.239]], "symbols": ["Hf", "S", "S", "Hf", "S", "S", "Hf", "S", "S", "Hf", "S", "S", "Hf", "S", "S", "Cu", "Cu", "Cu", "Cu", "Cu", "Cu", "Cu", "Cu", "Cu", "Cu", "Cu", "Cu", "Cu", "Cu", "Cu", "Cu", "Cu", "Cu", "Cu", "Cu", "Cu", "Cu", "Cu", "Cu", "Cu", "Cu", "Cu", "Cu", "Cu", "Cu", "Cu", "Cu", "Cu", "Cu", "Cu", "Cu", "Cu", "Cu", "Cu", "Cu", "Cu", "Cu", "Cu", "Cu", "Cu"], "positions_A": [[0.903, 14.733, 17.802], [0.93, 16.817, 19.239], [2.706, 15.78, 16.296], [2.753, 17.864, 17.816], [2.731, 19.984, 19.2], [4.582, 18.875, 16.286], [0.91, 21.0, 17.76], [0.93, 23.122, 19.139], [2.72, 22.023, 16.227], [2.75, 24.156, 17.712], [2.738, 26.241, 19.147], [4.567, 25.227, 16.21], [0.921, 27.318, 17.749], [0.907, 29.387, 19.204], [2.741, 28.396, 16.258], [1.821, 1.752, 14.102], [0.039, -0.002, 14.105], [1.801, 5.256, 14.114], [-0.036, 3.491, 14.1], [1.838, 8.747, 14.108], [0.03, 6.987, 14.091], [1.791, 12.239, 14.104], [-0.024, 10.481, 14.093], [0.02, 13.981, 14.097], [0.0, 1.748, 12.345], [1.817, 0.0, 12.345], [0.0, 5.244, 12.345], [1.817, 3.496, 12.345], [0.0, 8.74, 12.345], [1.817, 6.992, 12.345], [0.0, 12.236, 12.345], [1.817, 10.488, 12.345], [1.817, 13.984, 12.345], [1.817, 1.748, 10.545], [-1.817, 15.732, 10.545], [1.817, 5.244, 10.545], [0.0, 3.496, 10.545], [1.817, 8.74, 10.545], [0.0, 6.992, 10.545], [1.817, 12.236, 10.545], [0.0, 10.488, 10.545], [0.0, 13.984, 10.545], [0.0, 1.748, 8.737], [0.0, 15.732, 8.737], [0.0, 5.244, 8.737], [1.817, 3.496, 8.737], [0.0, 8.74, 8.737], [1.817, 6.992, 8.737], [0.0, 12.236, 8.737], [1.817, 10.488, 8.737], [1.817, 13.984, 8.737], [1.817, 1.748, 7.0], [0.0, 0.0, 7.0], [1.817, 5.244, 7.0], [0.0, 3.496, 7.0], [1.817, 8.74, 7.0], [0.0, 6.992, 7.0], [1.817, 12.236, 7.0], [0.0, 10.488, 7.0], [0.0, 13.984, 7.0]]}, "structure_after_dft": {"cell_A": [[3.633, 0.0, 0.0], [-1.817, 15.732, 0.0], [0.0, 0.0, 26.239]], "symbols": ["Hf", "S", "S", "Hf", "S", "S", "Hf", "S", "S", "Hf", "S", "S", "Hf", "S", "S", "Cu", "Cu", "Cu", "Cu", "Cu", "Cu", "Cu", "Cu", "Cu", "Cu", "Cu", "Cu", "Cu", "Cu", "Cu", "Cu", "Cu", "Cu", "Cu", "Cu", "Cu", "Cu", "Cu", "Cu", "Cu", "Cu", "Cu", "Cu", "Cu", "Cu", "Cu", "Cu", "Cu", "Cu", "Cu", "Cu", "Cu", "Cu", "Cu", "Cu", "Cu", "Cu", "Cu", "Cu", "Cu"], "positions_A": [[0.9, 14.724, 17.8], [0.928, 16.817, 19.223], [2.69, 15.777, 16.289], [2.746, 17.862, 17.808], [2.726, 19.982, 19.188], [4.596, 18.883, 16.275], [0.91, 21.003, 17.757], [0.932, 23.126, 19.132], [2.706, 22.028, 16.222], [2.749, 24.158, 17.711], [2.732, 26.247, 19.139], [4.571, 25.225, 16.203], [0.917, 27.314, 17.742], [0.903, 29.385, 19.196], [2.742, 28.394, 16.247], [1.815, 1.757, 14.099], [0.042, -0.003, 14.109], [1.806, 5.26, 14.113], [-0.041, 3.486, 14.101], [1.833, 8.75, 14.109], [0.033, 6.982, 14.091], [1.789, 12.242, 14.108], [-0.03, 10.48, 14.095], [0.022, 13.981, 14.095], [0.0, 1.748, 12.337], [1.817, 0.0, 12.337], [0.0, 5.244, 12.337], [1.817, 3.496, 12.337], [0.0, 8.74, 12.337], [1.817, 6.992, 12.337], [0.0, 12.236, 12.337], [1.817, 10.488, 12.337], [1.817, 13.984, 12.337], [1.817, 1.748, 10.538], [-1.817, 15.732, 10.538], [1.817, 5.244, 10.538], [0.0, 3.496, 10.538], [1.817, 8.74, 10.538], [0.0, 6.992, 10.538], [1.817, 12.236, 10.538], [0.0, 10.488, 10.538], [0.0, 13.984, 10.538], [0.0, 1.748, 8.748], [0.0, 15.732, 8.748], [0.0, 5.244, 8.748], [1.817, 3.496, 8.748], [0.0, 8.74, 8.748], [1.817, 6.992, 8.748], [0.0, 12.236, 8.748], [1.817, 10.488, 8.748], [1.817, 13.984, 8.748], [1.817, 1.748, 7.012], [0.0, 0.0, 7.012], [1.817, 5.244, 7.012], [0.0, 3.496, 7.012], [1.817, 8.74, 7.012], [0.0, 6.992, 7.012], [1.817, 12.236, 7.012], [0.0, 10.488, 7.012], [0.0, 13.984, 7.012]]}}, {"contact_thickness": "6 planes", "contact_strains": [0.0203, -0.0182], "area_A2": 57.16, "weight": 0.5, "values": {"electron_barrier_eV": 0.26, "hole_barrier_eV": 1.793, "work_function_of_slab_underside_eV": 4.664, "vacuum_level_change_on_adding_sheet_eV": 0.383, "rigid_work_of_separation_J_per_m2": 1.032, "spacing_between_outer_planes_A": 2.155}, "largest_force_eV_per_A": 0.006, "structure_from_learned_potential": {"cell_A": [[3.633, 0.0, 0.0], [-1.817, 15.732, 0.0], [0.0, 0.0, 28.039]], "symbols": ["Hf", "S", "S", "Hf", "S", "S", "Hf", "S", "S", "Hf", "S", "S", "Hf", "S", "S", "Cu", "Cu", "Cu", "Cu", "Cu", "Cu", "Cu", "Cu", "Cu", "Cu", "Cu", "Cu", "Cu", "Cu", "Cu", "Cu", "Cu", "Cu", "Cu", "Cu", "Cu", "Cu", "Cu", "Cu", "Cu", "Cu", "Cu", "Cu", "Cu", "Cu", "Cu", "Cu", "Cu", "Cu", "Cu", "Cu", "Cu", "Cu", "Cu", "Cu", "Cu", "Cu", "Cu", "Cu", "Cu", "Cu", "Cu", "Cu", "Cu", "Cu", "Cu", "Cu", "Cu", "Cu"], "positions_A": [[0.903, 14.732, 19.602], [0.93, 16.816, 21.039], [2.706, 15.779, 18.096], [2.753, 17.863, 19.617], [2.731, 19.983, 21.001], [4.582, 18.875, 18.087], [0.91, 20.999, 19.561], [0.929, 23.122, 20.94], [2.72, 22.022, 18.028], [2.75, 24.155, 19.513], [2.738, 26.241, 20.948], [4.567, 25.226, 18.011], [0.921, 27.317, 19.549], [0.907, 29.387, 21.004], [2.742, 28.394, 18.059], [1.821, 1.752, 15.899], [0.039, -0.002, 15.904], [1.8, 5.256, 15.911], [-0.036, 3.491, 15.9], [1.839, 8.748, 15.907], [0.031, 6.987, 15.89], [1.79, 12.239, 15.904], [-0.024, 10.481, 15.891], [0.019, 13.981, 15.894], [0.0, 1.748, 14.141], [1.817, 0.0, 14.141], [0.0, 5.244, 14.141], [1.817, 3.496, 14.141], [0.0, 8.74, 14.141], [1.817, 6.992, 14.141], [0.0, 12.236, 14.141], [1.817, 10.488, 14.141], [1.817, 13.984, 14.141], [1.817, 1.748, 12.342], [-1.817, 15.732, 12.342], [1.817, 5.244, 12.342], [0.0, 3.496, 12.342], [1.817, 8.74, 12.342], [0.0, 6.992, 12.342], [1.817, 12.236, 12.342], [0.0, 10.488, 12.342], [0.0, 13.984, 12.342], [0.0, 1.748, 10.546], [0.0, 15.732, 10.546], [0.0, 5.244, 10.546], [1.817, 3.496, 10.546], [0.0, 8.74, 10.546], [1.817, 6.992, 10.546], [0.0, 12.236, 10.546], [1.817, 10.488, 10.546], [1.817, 13.984, 10.546], [1.817, 1.748, 8.74], [0.0, 0.0, 8.74], [1.817, 5.244, 8.74], [0.0, 3.496, 8.74], [1.817, 8.74, 8.74], [0.0, 6.992, 8.74], [1.817, 12.236, 8.74], [0.0, 10.488, 8.74], [0.0, 13.984, 8.74], [0.0, 1.748, 7.0], [1.817, 0.0, 7.0], [0.0, 5.244, 7.0], [1.817, 3.496, 7.0], [0.0, 8.74, 7.0], [1.817, 6.992, 7.0], [0.0, 12.236, 7.0], [1.817, 10.488, 7.0], [1.817, 13.984, 7.0]]}, "structure_after_dft": {"cell_A": [[3.633, 0.0, 0.0], [-1.817, 15.732, 0.0], [0.0, 0.0, 28.039]], "symbols": ["Hf", "S", "S", "Hf", "S", "S", "Hf", "S", "S", "Hf", "S", "S", "Hf", "S", "S", "Cu", "Cu", "Cu", "Cu", "Cu", "Cu", "Cu", "Cu", "Cu", "Cu", "Cu", "Cu", "Cu", "Cu", "Cu", "Cu", "Cu", "Cu", "Cu", "Cu", "Cu", "Cu", "Cu", "Cu", "Cu", "Cu", "Cu", "Cu", "Cu", "Cu", "Cu", "Cu", "Cu", "Cu", "Cu", "Cu", "Cu", "Cu", "Cu", "Cu", "Cu", "Cu", "Cu", "Cu", "Cu", "Cu", "Cu", "Cu", "Cu", "Cu", "Cu", "Cu", "Cu", "Cu"], "positions_A": [[0.904, 14.723, 19.596], [0.929, 16.813, 21.018], [2.692, 15.776, 18.089], [2.746, 17.862, 19.604], [2.728, 19.98, 20.982], [4.595, 18.882, 18.074], [0.911, 21.004, 19.552], [0.932, 23.122, 20.928], [2.709, 22.029, 18.019], [2.748, 24.156, 19.507], [2.734, 26.242, 20.935], [4.569, 25.224, 18.002], [0.917, 27.311, 19.54], [0.906, 29.381, 20.991], [2.744, 28.391, 18.047], [1.814, 1.757, 15.884], [0.044, -0.003, 15.903], [1.806, 5.259, 15.899], [-0.043, 3.486, 15.894], [1.834, 8.75, 15.899], [0.035, 6.983, 15.883], [1.786, 12.242, 15.899], [-0.032, 10.48, 15.885], [0.021, 13.981, 15.881], [0.0, 1.748, 14.13], [1.817, 0.0, 14.13], [0.0, 5.244, 14.13], [1.817, 3.496, 14.13], [0.0, 8.74, 14.13], [1.817, 6.992, 14.13], [0.0, 12.236, 14.13], [1.817, 10.488, 14.13], [1.817, 13.984, 14.13], [1.817, 1.748, 12.331], [-1.817, 15.732, 12.331], [1.817, 5.244, 12.331], [0.0, 3.496, 12.331], [1.817, 8.74, 12.331], [0.0, 6.992, 12.331], [1.817, 12.236, 12.331], [0.0, 10.488, 12.331], [0.0, 13.984, 12.331], [0.0, 1.748, 10.548], [0.0, 15.732, 10.548], [0.0, 5.244, 10.548], [1.817, 3.496, 10.548], [0.0, 8.74, 10.548], [1.817, 6.992, 10.548], [0.0, 12.236, 10.548], [1.817, 10.488, 10.548], [1.817, 13.984, 10.548], [1.817, 1.748, 8.758], [0.0, 0.0, 8.758], [1.817, 5.244, 8.758], [0.0, 3.496, 8.758], [1.817, 8.74, 8.758], [0.0, 6.992, 8.758], [1.817, 12.236, 8.758], [0.0, 10.488, 8.758], [0.0, 13.984, 8.758], [0.0, 1.748, 7.023], [1.817, 0.0, 7.023], [0.0, 5.244, 7.023], [1.817, 3.496, 7.023], [0.0, 8.74, 7.023], [1.817, 6.992, 7.023], [0.0, 12.236, 7.023], [1.817, 10.488, 7.023], [1.817, 13.984, 7.023]]}}], "notes_on_the_results": {"notes": ["in the slab's own method the sheet's conduction edge lies at +0.09 eV from the Fermi level, so with 0.1 eV of smearing electrons enter that band and hold the Fermi level there; the electron barrier uses HSE06's edge with its spin–orbit shift, which lies at +0.19 eV from that one", "the sheet is chemically bound, by over 1 J/m², so mixed states may lie in its gap, and the barriers only say where the free sheet's edges would lie"]}, "run_times": ["starting structure from the learned potential PET-MAD, 2 runs (60 to 69 atoms): 49 to 57 s each on 16 vCPUs (AMD EPYC).", "r²SCAN+rVV10 relaxation in our DFT code, 2 runs (60 to 69 atoms): 417 to 686 s each on 16 vCPUs (AMD EPYC, Intel Xeon).", "r²SCAN+rVV10 single point in our DFT code (60 atoms): 264 s on 16 vCPUs (Intel Xeon).", "r²SCAN+rVV10 single points on the whole and its two parts in our DFT code, 2 runs (60 to 69 atoms): 184 to 262 s each on 16 vCPUs (AMD EPYC, Intel Xeon).", "r²SCAN+rVV10 single point in our DFT code (69 atoms): 174 s on 60 vCPUs (Intel Xeon)."]}